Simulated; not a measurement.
{"what": "the F 1s, Si 2p and O 1s XPS lines at a defect", "defect": "a dangling bond on Si, backed by three C", "passivant": "F", "place": "0.4 Å into the 4H-SiC from interface 2, 4H-SiC(1-100) under SiO₂", "stack": "SiO₂ on 4H-SiC(1-100)", "series": ["XPS lines: F on the dangling bonds in a stack of SiO₂ on 4H-SiC(1-100)"], "model": "The clean cell has 265 atoms and is 12.3 × 10.1 Å in the plane. It repeats 13 Å of 4H-SiC and 12 Å of amorphous SiO₂, with no vacuum. In the plane the 4H-SiC has r²SCAN's lattice constant (a = 3.078 Å). The film is one small, fully bonded network of about 2.2 g/cm³, which stands in for the glass. Interface 1 has seven Si–O, four C–Si and three C–O bonds to the film. Interface 2 has seven Si–O, five C–Si and two C–O bonds to the film. The cell is one of 48 networks that were annealed by switching bonds under a model of springs, with four H atoms on chosen sorts of site. The learned potential PET-MAD relaxed the lowest, and r²SCAN chose among eight for a low energy, a clean gap, a small field in the channel and a usual density. The cell was aged until 47 anneals and pushes with PET-MAD proposed nothing that r²SCAN put 0.01 eV lower. r²SCAN then relaxed its atoms and its period. A real interface has many local structures, and this is only one.", "method": "XPS binding energies by ΔSCF in VASP 6.6.1, with plane waves to 420 eV and PAW potentials, in the screened hybrid HSE06, the meta-GGA r²SCAN and the GGA PBEsol, each self-consistent. A binding energy is the total energy with one core electron taken from one atom, less the ground state's, with the atoms held. The valence electrons relax about the hole. The hole is spherical and has no spin, and the other core electrons are frozen, so there are no multiplets, spin–orbit splittings, satellites or widths. The structures were relaxed beforehand in our DFT code's HSE06. The runs have the one k-point (¼, ¼, ¼). The electron leaves the cell, and the hole's periodic images are removed by this study's own solution of Komsa and Pasquarello's model, with the layers' calculated optical permittivities. That leaves a lone hole at its nearest interface, with the thick layer on each side going on for ever, and with any layer of under 8.5 Å between them as it is. No layer has free carriers. The defect has the lowest form that a search found near its site, from starts that were built by rule or proposed by learned potentials. It's named as it was built, and its bonds show what it became. Only a few of the added and near atoms have a hole. Most near ones were picked for a bond to an added atom or for the largest change of their potential in our DFT code, so they aren't typical. Each charge has the spin that a search for lower electronic states found in our DFT code, and keeps it with the hole. Of the charges that stayed at the defect, those given are up to three that HSE06 has lowest as the Fermi level crosses the gap of 4H-SiC, with the one at its top, and the neutral one of a bare O vacancy. None under −4 was tried, and those over +4 only for some impurities and added protons. The defect's own images are removed by that model too, with static permittivities, and its cell is lined up with the clean stack at the far atoms. The PAW files are C, F, H, O and Si_GW. VASP's warning from BRMIX comes once, as a charged cell's run starts from neutral atoms' densities, and is harmless there. Where mixing didn't settle, a run went on by direct minimisation, and any error from FEXCP is that first try's.", "known_errors": "Against measurements, this study's HSE06 values (r²SCAN's at metals) were off on average by 0.32 eV (28.4%) in 55 shifts of atoms at interfaces or defects (with the right sign in 50 of the 51 of 0.3 eV or more), 0.33 eV (12.1%) in 16 shifts between layers (with the right sign in 16 of the 16 of 0.3 eV or more) and 0.42 eV (42% of a typical shift of 1 eV) in 38 lines counted from another element's or from a metal's Fermi level. Our marks are 25% with nine right signs in ten for each of the first two groups, and 0.5 eV for the third. By those, the first misses. Without GeO₂'s values, whose miss led us to change Ge's PAW file, the first group was 0.29 eV (26.6%) off, and the first misses. 49 more measured values have no calculated one. A measured peak's assignment to a bonding is itself often inferred, and some were measured on another shell, as Ga's and Ge's 3d. Of the shifts in the first two groups, Si's 36 were 0.20 eV (10.8%) off; O's 12 were 0.50 eV (32.1%) off. As a test of the frozen core, HSE06's shifts between gas molecules were set against all-electron ΔSCF in PySCF: F 1s was, on average over 9 shifts, 0.05 eV (3%) off, mostly too large; Si 2p was, on average over 5 shifts, 0.26 eV (12%) too large; O 1s was, on average over 15 shifts, 0.02 eV (1%) off. In r²SCAN, a cell of twice the area moved six shifts in three clean stacks by up to 0.04 eV (4% of a shift of 1 eV), and a 4 × 4 mesh of k-points by up to 0.01. A shift between two layers includes this model's interface dipole. Its error can only be judged from the band offsets, which have the functional's own error too. Over this study's defects the size checks average 0.02, 0.03 and 0.07 eV at charges 0, ±1 and ±2 (about 9, 3 and 6% of the initial-state changes), though far-reaching forms have none. At ±3 and ±4, where few have one, the correction for the defect's images averages 0.4 eV (25%). No higher charge has one, so those are the least sure. ", "conventions": "A shift is positive where the binding energy is higher, and counts from a layer's mean line in the clean stack: Si 2p from that of the 4H-SiC and O 1s from that of the amorphous SiO₂. A mean line is that of the layer's regular inner atoms, with their mean initial state and the mean screening of up to three of them. A shift's initial-state part is that of the core's Kohn–Sham level in the ground state, and its final-state part is the rest, which comes from how the hole is screened. Each binding energy is calculated as a difference from the same line in a gas, and put on an absolute scale by the measured F 1s at 694.23 eV in HF (as given in Huang, J. Chem. Theory Comput., 20, 7990, 2024), Si 2p at 107.3 eV in SiH₄ (as given in Ozaki, arXiv:1607.05544, 2016) and O 1s at 539.9 eV in H₂O (as given in Huang, J. Chem. Theory Comput., 20, 7990, 2024). A shift uses no measured value. The valence edge of 4H-SiC is its bulk's, at the layer's middle in the clean stack, in each functional's own bands, and a crystal's includes spin–orbit coupling. Its distance from this cell's last filled level is our DFT code's, with r²SCAN's for PBEsol. A measurement from the Fermi level is higher by that level's height over the edge. An IAO charge is an atom's charge in our DFT code's intrinsic atomic orbitals, in HSE06, without the hole. Atoms keep their numbers in the clean stack. A depth counts from the plane that divides two layers, which an interface's own atoms can lie on either side of. Both interfaces are 4H-SiC(1-100) under SiO₂. Added atoms follow the last. A change is an atom's binding energy with the defect, less its own in the clean stack. Places in Å count from the defect's centre, with z across the layers.", "mean_lines_of_the_clean_stack": [{"line": "Si 2p", "layer": "4H-SiC", "inner_atoms": 40, "of_which_a_hole_counts_in_the_mean": 1, "shift_eV": "the zero", "Si 2p binding energy from the valence edge of 4H-SiC, eV": {"HSE06": 99.23, "r²SCAN": 99.6, "PBEsol": 99.8}, "standard_deviation_of_their_initial_state_shifts_in_PBEsol_eV": 0.05, "slope_of_the_layer's_initial_state_shifts_along_z_in_PBEsol_eV_per_nm": 0.02, "part of the line that is screening by the other layers, in the continuum model, eV": 0.04}, {"line": "Si 2p", "layer": "amorphous SiO₂", "inner_atoms": 17, "of_which_a_hole_counts_in_the_mean": 3, "shift_eV": {"HSE06": 2.61, "r²SCAN": 2.68, "PBEsol": 2.49}, "Si 2p binding energy from the valence edge of 4H-SiC, eV": {"HSE06": 101.84, "r²SCAN": 102.28, "PBEsol": 102.3}, "standard_deviation_of_their_initial_state_shifts_in_PBEsol_eV": 0.27, "slope_of_the_layer's_initial_state_shifts_along_z_in_PBEsol_eV_per_nm": 0.3, "part of the line that is screening by the other layers, in the continuum model, eV": -0.21}, {"line": "O 1s", "layer": "amorphous SiO₂", "inner_atoms": 36, "of_which_a_hole_counts_in_the_mean": 3, "shift_eV": "the zero", "O 1s binding energy from the valence edge of 4H-SiC, eV": {"HSE06": 530.67, "r²SCAN": 531.18, "PBEsol": 531.44}, "standard_deviation_of_their_initial_state_shifts_in_PBEsol_eV": 0.18, "slope_of_the_layer's_initial_state_shifts_along_z_in_PBEsol_eV_per_nm": 0.3, "part of the line that is screening by the other layers, in the continuum model, eV": -0.16}], "the_same_atoms_in_the_clean_stack": [{"atom": "Si7", "place": "0.4 Å into the 4H-SiC from interface 2", "bonds_angstrom": {"H164": 1.472, "C10": 1.858, "C22": 1.875, "C8": 1.892}, "iao_charge": 0.9, "Si 2p shift, eV": {"HSE06": -0.3, "r²SCAN": -0.29, "PBEsol": -0.27}, "parts_of_PBEsol's_shift_eV": {"initial_state": -0.54, "final_state": 0.27}}, {"atom": "O241", "place": "2.7 Å into the amorphous SiO₂ from interface 2", "bonds_angstrom": {"Si168": 1.636, "Si191": 1.647}, "bond_angles_degrees": [123], "iao_charge": -0.92, "O 1s shift, eV": {"HSE06": -0.27, "r²SCAN": -0.28, "PBEsol": -0.3}, "parts_of_PBEsol's_shift_eV": {"initial_state": 0.0, "final_state": -0.3}}], "with_the_defect": [{"charge": "0", "net_spin_moment_mu_B": 0, "Fermi levels at which our DFT code's HSE06 has it lowest of the charges that stayed at the defect, in eV over the valence edge of 4H-SiC where that layer comes nearest, in a gap of 3.13 eV": [0.0, 3.13], "place": "0.3 Å into the amorphous SiO₂ from interface 2", "new_bonds_angstrom": {"Si7–F266": 1.59}, "atoms_with_a_hole": [{"atom": "F266", "which": "added", "place": "1.1 Å into the amorphous SiO₂ from interface 2", "bonds_angstrom": {"Si7": 1.587}, "iao_charge": -0.52, "F 1s binding energy from the valence edge of 4H-SiC, eV": {"HSE06": 684.05, "r²SCAN": 684.62, "PBEsol": 684.76}}, {"atom": "Si7", "which": "bonded to the added F", "place": "0.4 Å into the 4H-SiC from interface 2", "bonds_angstrom": {"F266": 1.587, "C10": 1.838, "C22": 1.855, "C8": 1.885}, "iao_charge": 1.35, "Si 2p shift, eV": {"HSE06": 0.64, "r²SCAN": 0.65, "PBEsol": 0.59}, "parts_of_PBEsol's_shift_eV": {"initial_state": 0.17, "final_state": 0.42}, "change_eV": {"HSE06": 0.94, "r²SCAN": 0.93, "PBEsol": 0.86}, "parts_of_PBEsol's_change_eV": {"initial_state": 0.7, "final_state": 0.16}}, {"atom": "O241", "which": "3.0 Å from the defect's centre", "place": "2.8 Å into the amorphous SiO₂ from interface 2", "bonds_angstrom": {"Si168": 1.628, "Si191": 1.639}, "bond_angles_degrees": [125], "iao_charge": -0.91, "O 1s shift, eV": {"HSE06": -0.35, "r²SCAN": -0.36, "PBEsol": -0.37}, "parts_of_PBEsol's_shift_eV": {"initial_state": -0.15, "final_state": -0.22}, "change_eV": {"HSE06": -0.09, "r²SCAN": -0.07, "PBEsol": -0.08}, "parts_of_PBEsol's_change_eV": {"initial_state": -0.15, "final_state": 0.07}}], "near_atoms_angstrom": {"Si7": [-0.04, 0.27, 0.74], "F266": [0.04, -0.27, -0.74], "C10": [1.51, -0.33, 1.53], "C22": [-1.64, -0.33, 1.47], "C8": [-0.06, 2.16, 0.71], "O252": [-0.06, 2.43, -0.7], "O241": [-1.51, 0.86, -2.48], "Si9": [1.5, -2.22, 1.51], "Si1": [3.0, 0.43, 0.66], "Si168": [-1.34, 2.27, -1.69], "Si21": [-1.61, -2.18, 1.57], "O240": [3.09, -0.21, -0.83], "Si4": [-3.17, 0.3, 0.52], "O224": [-1.61, -2.82, 0.08], "O265": [1.54, -2.99, 0.03], "Si11": [1.48, 2.89, 1.52], "Si33": [1.49, 0.34, 3.3], "Si23": [-1.58, 2.89, 1.54], "Si38": [-1.62, 0.35, 3.26]}, "PBEsol's initial-state changes of the near atoms' lines, with no hole, eV": {"Si7 2p": 0.7, "C10 1s": 0.0, "C22 1s": 0.03, "C8 1s": 0.05, "O252 1s": 0.03, "O241 1s": -0.15, "Si9 2p": 0.02, "Si1 2p": 0.02, "Si168 2p": -0.04, "Si21 2p": 0.02, "O240 1s": -0.03, "Si4 2p": 0.04, "O224 1s": -0.03, "O265 1s": -0.02, "Si11 2p": 0.03, "Si33 2p": 0.04, "Si23 2p": 0.03, "Si38 2p": 0.06}}], "agreement_of_the_functionals_on_the_changes": {"margin": 0.1, "all methods": {"on_each_atom's_sign": {"agree": 1, "disagree": 0, "too_close_to_tell": 1}, "on_each_pair's_order": {"agree": 1, "disagree": 0}}, "r²SCAN against HSE06": {"on_each_atom's_sign": {"agree": 1, "disagree": 0, "too_close_to_tell": 1}, "on_each_pair's_order": {"agree": 1, "disagree": 0}, "mean_difference": 0.005, "mean_absolute_difference_as_percent_of_the_mean_size": 2.9, "mean_absolute_difference_in_changes_between_atoms_as_percent_of_their_mean_size": 2.9}, "PBEsol against HSE06": {"on_each_atom's_sign": {"agree": 1, "disagree": 0, "too_close_to_tell": 1}, "on_each_pair's_order": {"agree": 1, "disagree": 0}, "mean_difference": -0.035, "mean_absolute_difference_as_percent_of_the_mean_size": 8.7, "mean_absolute_difference_in_changes_between_atoms_as_percent_of_their_mean_size": 8.7}}, "median minutes for one hole on 32 CPUs, with each functional starting from the last one's orbitals": {"PBEsol": 2.6, "r²SCAN": 2.9, "HSE06": 17.1}, "run_times": ["single points of the ground state in VASP, in PBEsol, then r²SCAN, then HSE06, 2 runs (265 atoms): 1,759 to 2,223 s each on 32 vCPUs (AMD EPYC).", "single points with a core hole in VASP, in PBEsol, then r²SCAN, then HSE06, 12 runs (265 atoms): 898 to 2,044 s each on 32 vCPUs (AMD EPYC, Intel Xeon)."]}